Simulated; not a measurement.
{"fragment": "cyclo[CH2CH2CH2CH2CH2CH2CH2CH2]", "formula": "C8H16", "face": "η₂-CuAl(001)", "about": "Part of a network of reactions for the thermal atomic layer deposition of CuAl on itself. The slab was cut from the crystal at rev-vdW-DF2's lattice (a = 12.064, b = 4.085, c = 6.914 Å), and is 11.3 Å thick, with its lowest 70% of atoms held and Al and Cu outermost. That cell is monoclinic, with β = 124.9°. In rev-vdW-DF2 it had the lowest surface energy of 43 endings of 6 low-index faces that aren't polar, each in its smallest cell, at chemical potentials midway between those of the film's equilibria with its two neighbouring solids. In rev-vdW-DF2's tests of this slab with Cl, CO and an adatom, a finer k-mesh than the energies' moved an energy of adsorption by up to 0.02 eV (1.6%), a wider cell (where the site was the same) by 0.01 eV (1.1%), and more held layers by 0.05 eV (3.6%), where the percentages are of those energies' mean size. The film is taken to be this form of the crystal, though it may grow in another, or be amorphous.", "method": "Plane-wave PAW DFT. rev-vdW-DF2 made the structures and vibrations, from starts that learned potentials proposed, and r²SCAN+rVV10, optB88-vdW and RPBE are single points on those structures. optB88-vdW is close kin to rev-vdW-DF2, so their agreement shows little, and RPBE has no dispersion, so it binds large fragments too weakly. A star marks what is adsorbed. Each fragment is alone in its cell on a clean face, where a film that grows is crowded and rough. Energies are electronic, with no zero-point energy unless they say so. The slab is Al60Cu55, with its lowest 80 atoms held, in a cell of 1.23 nm² by 30 Å, with a dipole correction. Its k-mesh is 2×2 shifted for structures and 3×3 shifted for energies, which are extrapolated from a Gaussian smearing of 0.2 eV. Each energy had a search for lower electronic states. rev-vdW-DF2's also tested for a magnet, and the other methods have spin only where it found one. Free molecules and solids were relaxed in rev-vdW-DF2 too, in cells and meshes of their own, and each method has one cutoff for them and the slab. Atoms count as bonded within 1.22 times the sum of their covalent radii plus 0.1 Å, and hollows of different stacking aren't told apart. Wavenumbers are with the slab held still, so by the reduced mass the stretch of a bond to one of its atoms is too low, by up to about half where that atom is much the lighter.", "search": "The learned potential PET-MAD relaxed 112 starts, which were made by docking it at random sites. It then tried 96 changes to the lowest. Another learned potential relaxed 144 more starts. DFT relaxed 5 of the proposed structures.", "known_errors": ["Against 9 binding energies of H, O and small molecules on Ru, Rh and Ir, derived from measurements, the mean absolute error was 0.33 eV (29% of the mean size) in rev-vdW-DF2, 0.49 (43%) in r²SCAN+rVV10, 0.33 (29%) in optB88-vdW and 0.29 (25%) in RPBE. In rev-vdW-DF2, all of them were too strong. RPBE's error is mostly that of NH₃ and two alkanes, which it binds too weakly or not at all. In rev-vdW-DF2, 7 differences between them of over 0.2 eV (0.61 on average) were 25% off, and 100% had the right sign. So rev-vdW-DF2 missed our pass mark (0.2 eV and 25%, with differences under 50% off and 85% right in sign). Trends between faces are barely tested. No measured case had a halogen, a precursor or a large ligand, or was on Mo or a compound.", "A random 75 early fragments were searched again, about three times as hard and from another seed. In rev-vdW-DF2 that found a state over 0.1 eV lower (3% of a mean formation energy) in 6 of them, by at most 0.8 eV. The larger ones among them had had about 50 to 65 starts on PET-MAD, where later ones have 112."], "adsorption_energy_eV": {"reaction": "cyclo[CH2CH2CH2CH2CH2CH2CH2CH2](g) → cyclo[CH2CH2CH2CH2CH2CH2CH2CH2]*", "rev-vdW-DF2": -0.58, "r²SCAN+rVV10": -0.61, "optB88-vdW": -0.71, "RPBE": 0.29, "range": "1.00 eV, 183% of their mean size (0.13 eV without RPBE)", "signs": "differ, but only by RPBE's"}, "formation_energy_eV": {"reaction": "8 CH4(g) → cyclo[CH2CH2CH2CH2CH2CH2CH2CH2]* + 8 H2(g)", "rev-vdW-DF2": 4.89, "r²SCAN+rVV10": 5.58, "optB88-vdW": 4.75, "RPBE": 7.09, "range": "2.34 eV, 42% of their mean size (0.83 eV without RPBE)", "signs": "agree"}, "desorption": {"about": "Whole, by detailed balance with an ideal gas, assuming that every collision sticks with no barrier, on 15 sites a nm². It may react sooner. The adsorbate's atoms vibrate harmonically on a rigid slab, with imaginary modes and those under 50 cm⁻¹ raised to that, which understates the entropy of what is loosely bound.", "°C": [200, 300, 400], "rev-vdW-DF2_zero_point_change_on_adsorbing_eV": -0.02, "free_energy_of_adsorption_at_10_Pa_eV": {"rev-vdW-DF2": [0.62, 0.87, 1.11], "r²SCAN+rVV10": [0.6, 0.84, 1.08], "optB88-vdW": [0.49, 0.74, 0.98]}, "log10_rate_constant_per_s": {"rev-vdW-DF2": [10.5, 11.5, 12.1], "r²SCAN+rVV10": [10.2, 11.2, 11.9], "optB88-vdW": [9.1, 10.3, 11.1], "range": [1.4, 1.2, 1.0]}, "unbound_at_this_structure_or_too_weakly_bound_for_a_rate_in": ["RPBE"]}, "in_rev-vdW-DF2": {"bonded": "no bond to the slab", "bonds_to_the_slab_Å": "none, and the nearest contact is 2.53 Å", "own_bonds_Å": {"C1–C4": 1.53, "C4–C7": 1.53, "C7–C10": 1.54, "C10–C13": 1.54, "C13–C16": 1.53, "C16–C19": 1.53, "C1–C22": 1.54, "C19–C22": 1.54}, "bader_charge_e": -0.11, "bader_charges_e": {"C1": 0.05, "C4": 0.04, "C7": 0.04, "C10": 0.04, "C13": 0.04, "C16": 0.05, "C19": 0.03, "C22": 0.05}, "work_function_eV": {"clean": 4.09, "with_it": 3.82}, "largest_move_of_a_slab_atom_Å": 0.03, "wavenumbers_cm-1": "31 37 43 50 51 53 139 205 211 244 288 324 360 437 469 518 688 746 755 783 795 836 858 934 946 952 970 1032 1068 1077 1088 1099 1120 1149 1193 1216 1236 1240 1272 1275 1300 1318 1327 1328 1332 1346 1351 1352 1402 1418 1422 1423 1430 1436 1438 1463 2808 2835 2858 2881 2895 2899 2919 2923 2929 2933 2937 2938 2949 2954 2964 2976", "poses_and_their_eV_above_it_on_the_structures_mesh": [["no bond to the slab", 0.0], ["no bond to the slab", 0.02], ["no bond to the slab", 0.05]], "structure_Å": "C1 0.00 0.00 3.93; H2 0.76 0.52 3.31; H3 0.56 -0.50 4.74; C4 -0.65 -1.06 3.04; H5 0.15 -1.67 2.59; H6 -1.14 -0.55 2.18; C7 -1.67 -2.00 3.68; H8 -1.93 -2.76 2.92; H9 -1.18 -2.56 4.50; C10 -2.98 -1.38 4.19; H11 -3.69 -2.20 4.36; H12 -2.82 -0.93 5.19; C13 -3.62 -0.33 3.26; H14 -3.28 -0.51 2.22; H15 -4.71 -0.49 3.23; C16 -3.37 1.14 3.62; H17 -3.77 1.31 4.64; H18 -4.00 1.76 2.95; C19 -1.94 1.69 3.56; H20 -2.01 2.77 3.75; H21 -1.56 1.61 2.52; C22 -0.93 1.06 4.54; H23 -1.46 0.65 5.41; H24 -0.28 1.86 4.94"}, "run_times": ["a search for a fragment's poses with the learned potential PET-MAD (139 atoms): 952 s on 16 vCPUs (Intel Xeon).", "relaxations with a learned potential, and not DFT (139 atoms): 34 s on one shared H100.", "rev-vdW-DF2 relaxation of a slab, 6 runs (115 to 139 atoms): 109 to 566 s each on 16 vCPUs (AMD EPYC, Intel Xeon).", "rev-vdW-DF2 single point on a slab, with a search for lower electronic states, 3 runs (115 to 139 atoms): 36 to 521 s each on 16 vCPUs (AMD EPYC, Intel Xeon).", "r²SCAN+rVV10 single point on a slab, with a search for lower electronic states, 2 runs (115 to 139 atoms): 228 to 398 s each on 16 vCPUs (AMD EPYC, Intel Xeon).", "optB88-vdW single point on a slab, with a search for lower electronic states, 2 runs (115 to 139 atoms): 84 to 135 s each on 16 vCPUs (AMD EPYC, Intel Xeon).", "RPBE single point on a slab, with a search for lower electronic states, 2 runs (115 to 139 atoms): 77 to 85 s each on 16 vCPUs (AMD EPYC).", "rev-vdW-DF2 force constants of an adsorbate by finite differences in the DFT code, 4 runs (139 atoms): 1,070 to 2,841 s each on 16 vCPUs (Intel Xeon)."]}